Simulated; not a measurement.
{"formula": "RuAl2", "space_group": "Fddd", "property": "band gap", "method": {"name": "HSE06, without phonons or spin–orbit coupling, but for the values that name the coupling", "program": "dft", "known_error": "In our tests on 13 compounds of Ru, Rh or Os without moments, to which it gave under 2.3 eV, HSE06's gap was always wider than the measured one, by 0.35 eV on average."}, "notes": ["HSE06's band edges were sought on its k-mesh, at points where the ground state's bands lie at or near their edges, and where its own levels pointed to a narrower gap. So a place that symmetry doesn't fix is usually taken from those bands, and is only rough.", "Coordinates of k are in the reciprocal axes of the conventional cell."], "structure": {"origin_choice": 2, "cell": {"a": 4.706, "b": 7.979, "c": 8.783}, "sites": [["Ru", "8a", 0.125, 0.125, 0.125], ["Al", "16f", 0.125, 0.454, 0.125]], "relaxed_in": "r²SCAN", "starting_structure": "a calculated one from the Materials Project"}, "values": {"band_gap_eV": 0.59, "gap_type": "indirect", "valence_top_at": "Γ", "conduction_bottom_at": "near k = (0.67, 0, 0)", "least_direct_gap_eV": 1.71, "least_direct_gap_at": "near k = (0.17, 0.67, 1)", "band_gap_with_spin_orbit_eV": 0.58}, "measured": ["Measured: band gap 0.3 eV (polycrystal, 95% dense, Arrhenius fit of resistivity above 500 K)."], "ground_state": {"method": "r²SCAN", "program": "dft", "energy_above_hull_meV_per_atom": 0, "band_gap_eV": 0.17, "magnetic_order": "none"}, "notes_on_the_results": {"notes": ["The gap with spin–orbit coupling is HSE06's, less the 0.01 eV that the coupling takes from the gap in r²SCAN on this structure."]}, "run_times": {"this_property": ["HSE06 single point with band energies (6 atoms, 180 k-points, bands at 7 k-points): 33 s on 16 vCPUs (Intel Xeon).", "r²SCAN+SOC single point with band energies (6 atoms, 180 k-points, with a search for the band edges): 20 s on 16 vCPUs (AMD EPYC).", "Together these used 14 vCPU-minutes.", "Of these, the runs added for a study of the band edges with spin–orbit coupling used 5.3 vCPU-minutes."]}}